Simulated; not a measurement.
{"formula": "Mo3PdN", "space_group": "Pm-3m", "property": "relaxed structure and formation energy", "method": {"name": "r²SCAN", "program": "dft", "known_error": "On compounds other than oxides and halides in our tests, it missed measured formation enthalpies by 0.06 eV per atom and volumes by 1.6% on average. Its competing phases and elements may have used any of our builds. Put on one zero, their energies agreed within 0.13 meV per atom in nine of ten, but about one magnetic run in fifty ended in another state."}, "notes": ["A learned potential took the relaxation's first steps, and DFT finished it. No distortion of lower symmetry was looked for, except any that an order of spins or orbitals brings, so the crystal may be unstable against one.", "The hull is built from a list of measured and predicted phases of these elements, in the same method. Most of those were relaxed by a learned potential and then loosely by DFT, which in a few left the potential's cell as it was.", "In our tests the cohesive energies of 22 transition metals missed by 0.4 eV per atom on average, and a compound carries its elements' errors in proportion.", "The states at the Fermi level are averaged over about 0.1 eV.", "The formation energy is relative to bcc Mo, fcc Pd (ferromagnetic in r²SCAN, unlike the real metal; the moments lower that metal by about 10 meV per Pd atom) and N₂ molecules.", "Our list of phases has no other structure of this formula, so none was compared."], "structure": {"cell": {"a": 4.082}, "sites": [["Mo", "3c", 0, 0.5, 0.5], ["Pd", "1a", 0, 0, 0], ["N", "1b", 0.5, 0.5, 0.5]], "relaxed_in": "r²SCAN", "before_relaxation": {"source": "a calculated one from the Open Quantum Materials Database", "space_group": "Pm-3m", "cell": {"a": 4.107}, "sites": [["Mo", "3c", 0, 0.5, 0.5], ["Pd", "1a", 0, 0, 0], ["N", "1b", 0.5, 0.5, 0.5]]}}, "values": {"formation_energy_eV_per_atom": -0.139, "energy_above_hull_meV_per_atom": 113, "cohesive_energy_eV_per_atom": 5.29, "band_gap_eV": 0.0, "states_at_fermi_level_per_eV_per_atom": 0.72, "unenhanced_sommerfeld_coefficient_mJ_per_K2_per_mol_of_atoms": 1.7, "density_g_per_cm3": 9.97, "volume_Å3_per_atom": 13.61, "magnetic_order": "none", "dimensions_of_bonding": 3, "is_polar": false, "nearest_neighbours_Å": {"Mo–N": 2.04, "Mo–Pd": 2.89}, "neighbours": {"Mo": "2 N at 2.04 Å (180° apart), 8 Mo at 2.89 Å and 4 Pd at 2.89 Å", "Pd": "12 Mo at 2.89 Å [cuboctahedron]", "N": "6 Mo at 2.04 Å [NMo₆ octahedron]"}, "lowest_mixture_of_other_formulas": [{"formula": "Mo3Pd2N", "space_group": "P4_132", "share_of_atoms": 0.6, "formation_energy_eV_per_atom": -0.238, "structure_is_from": "the Materials Project"}, {"formula": "Mo", "share_of_atoms": 0.217}, {"formula": "Mo5N6", "space_group": "P6_3/mcm", "share_of_atoms": 0.183, "formation_energy_eV_per_atom": -0.595, "structure_is_by_analogy": true}], "energy_above_that_mixture_meV_per_atom": 113}, "notes_on_the_results": {"notes": ["No lower state came from starting with parallel or opposed spins."]}, "run_times": {"relaxation_and_ground_state": ["The learned potential PET-MAD, first guess at the structure, which DFT may not use (5 atoms): 10 s on 4 vCPUs (AMD EPYC).", "r²SCAN single point, 11 runs: from 4 s (5 atoms, 500 k-points, light settings) to 14 s (10 atoms, 216 k-points, spin-polarised, light settings) on 4 vCPUs (Intel Xeon), summing to 1.7 min.", "r²SCAN relaxation (5 atoms, 9×9×9 k-mesh, 4 steps): 10 s on 4 vCPUs (Intel Xeon).", "r²SCAN single point with band energies (5 atoms, 686 k-points, bands at 140 k-points): 11 s on 4 vCPUs (Intel Xeon).", "Together these used 8.9 vCPU-minutes."]}}